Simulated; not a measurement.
{"material": "amorphous Al₀.₉Nd₀.₁O₁.₀₉N₀.₂₇ on SiGe", "family": "amorphous insulators on silicon, germanium and other cubic channels", "design": {"channel": "SiGe", "host": "Al", "guest": "Nd", "share": 0.1, "nitrogen": 0.2}, "what": "one periodic stack of amorphous Al₀.₉Nd₀.₁O₁.₀₉N₀.₂₇ and SiGe(001), with two interfaces", "formula": "Al55Nd6Ge44N19O79Si44", "method": "A stack is periodic, with two abrupt interfaces on SiGe(001), and has no native oxide, interlayer, hydrogen or fixed charge. The insulator has just enough extra anions to take the electrons of the faces' cut bonds. The channel is an unstrained, ordered cell of eight atoms, and not a random alloy. The insulator was melted and quenched between the faces by the learned potential PET-MAD, with every mass set to 25 u, under restraints that keep the channel whole, its back bonds free of anions, the anions apart and the film unpolarised. Then r²SCAN relaxed it for up to about eight steps at one k-point, with the channel's inner planes held, and lined up the two sides by the potentials at their atoms. The insulator's edges are medians over 6 cells of the glass alone, which PET-MAD quenched and r²SCAN relaxed. They are from PBE0 with 1/ε∞ of exact exchange, in one snapshot of PET-MAD's zero-point and 300 K vibrations. The channel's edges are HSE06's at r²SCAN's lattice, with the valence edge raised as spin–orbit coupling raises r²SCAN's. The code is our DFT code, but for the channel's lattice and spin–orbit shift and the glass's ε∞, which are VASP's.", "check_against_measurements": {"summary": "This method failed its check, against internal photoemission from one group on 12 channels and photoemission from seven groups on silicon. Between channels, a change in the insulator's conduction edge over the channel's valence edge was 0.68 eV off (root mean square), where 0.5 was allowed and predicting no change gives 0.70. A change of insulator was 0.69 eV off for electrons, against 0.64, and 0.87 for holes, against 0.92. Without silica, both were about twice as far off as predicting no change. Against internal photoemission, the conduction edges of insulators other than silica lay 0.5 eV too low on silicon, on average, and 0.5 eV too high on germanium. Barriers for holes were 0.7 eV too high on average, and Al₂O₃'s and HfO₂'s on silicon 0.9 to 2.3 eV too high. Nine of the alloy channels weren't compared, SiGe among them. The channel's gap, which the barrier for electrons subtracts, is unchecked, as are the density, the permittivity and the bonds.", "properties": {}}, "known_limit": "Where our DFT code holds a lanthanide's 4f shell in the core, it uses pslibrary's PAW files with an added f projector. That projector was set by agreement with VASP, so a repeat in VASP isn't wholly independent.", "caveats": ["The potential feels no long-range field, and it sets where the ions near the interface end up, and so the interface's dipole. Melting eight pairs again in r²SCAN moved their mean barriers by up to 0.7 eV, and the standard errors leave that out.", "A stack has a gap if r²SCAN gives it over 0.3 eV at its one k-point. The others are averaged in, and the mean is unsound if they are the majority.", "The learned potential treated Nd as La. DFT has Nd with its 4f shell in the core, so the edges leave out any 4f levels.", "By our own rule, a cell is partly crystallised if its cations' strongest Bragg peak is over half a perfect crystal's. Glassy ones have 0.15 to 0.4 of it, and some lie between.", "The hybrid's gaps of these glasses can miss those of real films by about 2 eV either way. Silica's is 9.9 eV against a measured 8.9 (Afanas'ev and Stesmans, 2000)."], "this_stack": {"electron_barrier_ev": 2.534, "hole_barrier_ev": 2.332, "r2scan_gap_at_one_k_point_ev": 0.166}, "mean_of_all_stacks": {"electron_barrier_ev": 2.13, "hole_barrier_ev": 2.737, "percent_with_a_gap": 70.0}, "partly_crystallised": false, "strongest_bragg_peak_of_the_cations": 0.169, "mean_atom_of_the_channel_faces": {"bonds_to_insulator_anions": 1.875, "bonds_to_insulator_cations": 0.062, "bonds_along_the_face": 0.0, "share_with_under_four_bonds": 0.062}, "largest_force_left_ev_angstrom": 0.101, "quench_ps": 13.8, "structure_from_learned_potential": {"lattice_angstrom": [[11.106, 0.0, 0.0], [0.0, 11.106, 0.0], [0.0, 0.0, 32.221]], "sites_fractional": [["Si", 0.9837, 0.9767, 0.433], ["Ge", 0.3046, 0.2587, 0.4327], ["Si", 0.9763, 0.4721, 0.4348], ["Ge", 0.2381, 0.7797, 0.4308], ["Si", 0.4817, 0.9705, 0.4296], ["Ge", 0.7511, 0.2625, 0.4362], ["Si", 0.4818, 0.4803, 0.4264], ["Ge", 0.7975, 0.7684, 0.4365], ["Si", 0.1273, 0.3643, 0.3948], ["Ge", 0.3978, 0.1218, 0.3841], ["Si", 0.1128, 0.8859, 0.3831], ["Ge", 0.3636, 0.6203, 0.3887], ["Si", 0.6285, 0.3819, 0.3855], ["Ge", 0.8704, 0.1217, 0.3921], ["Si", 0.6283, 0.8609, 0.3915], ["Ge", 0.8928, 0.624, 0.3885], ["Si", 0.004, 0.2437, 0.3484], ["Ge", 0.2513, 0.0069, 0.3439], ["Si", 0.0042, 0.7494, 0.3433], ["Ge", 0.2356, 0.4947, 0.3462], ["Si", 0.5115, 0.255, 0.343], ["Ge", 0.7425, 0.9981, 0.347], ["Si", 0.5015, 0.7447, 0.3467], ["Ge", 0.7537, 0.5089, 0.3449], ["Si", 0.1223, 0.125, 0.3016], ["Ge", 0.3778, 0.375, 0.3016], ["Si", 0.1223, 0.625, 0.3016], ["Ge", 0.3778, 0.875, 0.3016], ["Si", 0.6223, 0.125, 0.3016], ["Ge", 0.8778, 0.375, 0.3016], ["Si", 0.6223, 0.625, 0.3016], ["Ge", 0.8778, 0.875, 0.3016], ["Si", 0.0027, 0.0, 0.2585], ["Ge", 0.2472, 0.25, 0.2585], ["Si", 0.0027, 0.5, 0.2585], ["Ge", 0.2472, 0.75, 0.2585], ["Si", 0.5027, 0.0, 0.2585], ["Ge", 0.7472, 0.25, 0.2585], ["Si", 0.5027, 0.5, 0.2585], ["Ge", 0.7472, 0.75, 0.2585], ["Si", 0.1223, 0.375, 0.2154], ["Ge", 0.3778, 0.125, 0.2154], ["Si", 0.1223, 0.875, 0.2154], ["Ge", 0.3778, 0.625, 0.2154], ["Si", 0.6223, 0.375, 0.2154], ["Ge", 0.8778, 0.125, 0.2154], ["Si", 0.6223, 0.875, 0.2154], ["Ge", 0.8778, 0.625, 0.2154], ["Si", 0.0027, 0.25, 0.1723], ["Ge", 0.2472, 0.0, 0.1723], ["Si", 0.0027, 0.75, 0.1723], ["Ge", 0.2472, 0.5, 0.1723], ["Si", 0.5027, 0.25, 0.1723], ["Ge", 0.7472, 0.0, 0.1723], ["Si", 0.5027, 0.75, 0.1723], ["Ge", 0.7472, 0.5, 0.1723], ["Si", 0.1223, 0.125, 0.1293], ["Ge", 0.3778, 0.375, 0.1293], ["Si", 0.1223, 0.625, 0.1293], ["Ge", 0.3778, 0.875, 0.1293], ["Si", 0.6223, 0.125, 0.1293], ["Ge", 0.8778, 0.375, 0.1293], ["Si", 0.6223, 0.625, 0.1293], ["Ge", 0.8778, 0.875, 0.1293], ["Si", 0.0088, 0.9962, 0.0839], ["Ge", 0.2543, 0.2416, 0.0896], ["Si", 0.004, 0.5019, 0.0882], ["Ge", 0.2527, 0.7504, 0.0807], ["Si", 0.5006, 0.005, 0.0851], ["Ge", 0.7433, 0.2464, 0.0846], ["Si", 0.511, 0.5008, 0.0827], ["Ge", 0.7456, 0.7461, 0.0864], ["Si", 0.137, 0.3773, 0.0524], ["Ge", 0.3747, 0.1305, 0.0414], ["Si", 0.1261, 0.8782, 0.0348], ["Ge", 0.3969, 0.6316, 0.0362], ["Si", 0.6286, 0.3705, 0.0372], ["Ge", 0.8854, 0.1291, 0.0426], ["Si", 0.6211, 0.8755, 0.0449], ["Ge", 0.8779, 0.6197, 0.0445], ["Si", 0.0182, 0.2648, 0.0075], ["Ge", 0.2261, 0.0486, 0.9886], ["Si", 0.9846, 0.7469, 0.9985], ["Ge", 0.264, 0.4838, 0.0041], ["Si", 0.4671, 0.2764, 0.9959], ["Ge", 0.7826, 0.9638, 0.0039], ["Si", 0.527, 0.7654, 0.9901], ["Ge", 0.8058, 0.4599, 0.9962], ["Al", 0.7197, 0.4354, 0.5576], ["O", 0.2104, 0.8679, 0.6963], ["Al", 0.0265, 0.0372, 0.6027], ["N", 0.8161, 0.6767, 0.8174], ["N", 0.538, 0.0452, 0.8936], ["Al", 0.7175, 0.8055, 0.8068], ["Nd", 0.8038, 0.2114, 0.6443], ["N", 0.8075, 0.7928, 0.5876], ["N", 0.9924, 0.973, 0.5457], ["Al", 0.7177, 0.6667, 0.5721], ["Al", 0.8146, 0.8784, 0.6385], ["Al", 0.3059, 0.7889, 0.7353], ["Al", 0.637, 0.1111, 0.935], ["O", 0.6921, 0.4113, 0.8732], ["Al", 0.9282, 0.6927, 0.8581], ["O", 0.3682, 0.1367, 0.5826], ["N", 0.7304, 0.6232, 0.7322], ["N", 0.5652, 0.7385, 0.7991], ["Nd", 0.3937, 0.1096, 0.7592], ["O", 0.0763, 0.0511, 0.4664], ["Al", 0.0086, 0.1145, 0.5146], ["O", 0.1915, 0.7281, 0.7687], ["O", 0.3501, 0.325, 0.5305], ["N", 0.098, 0.1595, 0.9819], ["O", 0.5423, 0.005, 0.4724], ["O", 0.8655, 0.3804, 0.4374], ["Al", 0.2726, 0.9721, 0.6605], ["O", 0.8107, 0.5599, 0.5407], ["O", 0.7461, 0.8856, 0.758], ["Al", 0.5294, 0.5197, 0.6252], ["Al", 0.7789, 0.2645, 0.754], ["Al", 0.7724, 0.527, 0.685], ["O", 0.6639, 0.533, 0.5957], ["Al", 0.5638, 0.6583, 0.7499], ["Nd", 0.1926, 0.9184, 0.8246], ["O", 0.8386, 0.372, 0.7099], ["Al", 0.0422, 0.5621, 0.657], ["O", 0.4868, 0.9197, 0.5571], ["O", 0.7163, 0.1895, 0.8402], ["Al", 0.8915, 0.9209, 0.8653], ["Al", 0.482, 0.0734, 0.6629], ["O", 0.8751, 0.19, 0.5065], ["Al", 0.0734, 0.4962, 0.9599], ["O", 0.0144, 0.5306, 0.4779], ["O", 0.7618, 0.484, 0.9448], ["Nd", 0.1057, 0.1678, 0.9097], ["O", 0.5802, 0.6909, 0.5415], ["N", 0.2676, 0.0419, 0.9341], ["Al", 0.5237, 0.8099, 0.6644], ["O", 0.4284, 0.313, 0.72], ["Al", 0.3825, 0.1129, 0.9004], ["Al", 0.068, 0.7968, 0.6856], ["Al", 0.197, 0.6783, 0.5733], ["O", 0.3923, 0.5296, 0.8994], ["Al", 0.4906, 0.4421, 0.6977], ["N", 0.0377, 0.7014, 0.5472], ["O", 0.544, 0.0386, 0.7116], ["O", 0.6203, 0.2742, 0.7707], ["O", 0.9749, 0.5333, 0.7565], ["Al", 0.2349, 0.9916, 0.4795], ["O", 0.3962, 0.4867, 0.6578], ["O", 0.5179, 0.6963, 0.6226], ["O", 0.0973, 0.295, 0.7398], ["Nd", 0.2467, 0.3144, 0.6749], ["O", 0.6138, 0.7922, 0.8945], ["O", 0.1691, 0.835, 0.4807], ["Al", 0.8345, 0.9461, 0.5644], ["Al", 0.7289, 0.8079, 0.9322], ["Al", 0.9566, 0.7112, 0.6044], ["O", 0.0631, 0.4181, 0.6743], ["Al", 0.4956, 0.3276, 0.5048], ["Al", 0.693, 0.9942, 0.7207], ["O", 0.5729, 0.1698, 0.6327], ["O", 0.7497, 0.9376, 0.8402], ["O", 0.0076, 0.8316, 0.8434], ["O", 0.3391, 0.2742, 0.8926], ["O", 0.3437, 0.9133, 0.4429], ["Al", 0.0259, 0.8333, 0.5115], ["N", 0.424, 0.9298, 0.6408], ["O", 0.3254, 0.1113, 0.6817], ["O", 0.3089, 0.5707, 0.5636], ["O", 0.6551, 0.7184, 0.9714], ["Al", 0.0799, 0.3076, 0.5803], ["O", 0.2186, 0.3498, 0.6036], ["O", 0.7564, 0.2916, 0.5744], ["Al", 0.9731, 0.5515, 0.5306], ["O", 0.5185, 0.1828, 0.9617], ["N", 0.8543, 0.0255, 0.6162], ["Nd", 0.5629, 0.5844, 0.8706], ["N", 0.7013, 0.8594, 0.6793], ["O", 0.5411, 0.4431, 0.8179], ["Al", 0.4641, 0.7628, 0.5732], ["Al", 0.7959, 0.7742, 0.7212], ["Al", 0.6689, 0.3487, 0.8239], ["O", 0.48, 0.3853, 0.5932], ["O", 0.7128, 0.9711, 0.9522], ["N", 0.8836, 0.6005, 0.6492], ["O", 0.1661, 0.0827, 0.7815], ["O", 0.4912, 0.518, 0.7447], ["N", 0.1232, 0.2953, 0.836], ["Al", 0.32, 0.4108, 0.9211], ["Al", 0.3351, 0.9653, 0.5807], ["N", 0.3619, 0.3709, 0.9759], ["Al", 0.4839, 0.8802, 0.903], ["Al", 0.3303, 0.4216, 0.5742], ["O", 0.5377, 0.0082, 0.8048], ["Al", 0.0772, 0.2149, 0.7865], ["O", 0.8773, 0.8406, 0.9817], ["Al", 0.5043, 0.224, 0.5865], ["O", 0.7514, 0.2134, 0.9308], ["Al", 0.4687, 0.8633, 0.8104], ["O", 0.3912, 0.8505, 0.8585], ["O", 0.4564, 0.7453, 0.7125], ["O", 0.9786, 0.8383, 0.6436], ["Al", 0.6193, 0.6026, 0.4967], ["Al", 0.7398, 0.1823, 0.5334], ["O", 0.2886, 0.1518, 0.4753], ["Al", 0.8767, 0.196, 0.8446], ["O", 0.1145, 0.6463, 0.6974], ["O", 0.6128, 0.4431, 0.5145], ["N", 0.9171, 0.8639, 0.4614], ["O", 0.3052, 0.7986, 0.5757], ["O", 0.773, 0.1339, 0.7171], ["O", 0.4502, 0.838, 0.9557], ["O", 0.9121, 0.2035, 0.79], ["O", 0.1213, 0.2087, 0.5377], ["O", 0.371, 0.2856, 0.7978], ["O", 0.009, 0.5632, 0.8653], ["Al", 0.5634, 0.0229, 0.5254], ["O", 0.5189, 0.5901, 0.4566], ["O", 0.2955, 0.095, 0.8522], ["Al", 0.4847, 0.3734, 0.7735], ["O", 0.1445, 0.417, 0.9164], ["O", 0.9463, 0.0686, 0.8693], ["O", 0.919, 0.3188, 0.8803], ["O", 0.017, 0.198, 0.6139], ["O", 0.0085, 0.4337, 0.5632], ["O", 0.7911, 0.4036, 0.7914], ["O", 0.96, 0.7845, 0.7279], ["O", 0.8578, 0.7942, 0.8992], ["O", 0.1114, 0.6504, 0.6189], ["O", 0.0314, 0.6502, 0.964], ["Al", 0.7835, 0.3562, 0.9122], ["Al", 0.2808, 0.1765, 0.5345], ["Al", 0.8199, 0.5565, 0.7795], ["N", 0.5666, 0.1941, 0.5317], ["Al", 0.0496, 0.415, 0.8671], ["Al", 0.6327, 0.052, 0.845], ["O", 0.2653, 0.0109, 0.5317], ["O", 0.7387, 0.6856, 0.4772], ["O", 0.7201, 0.019, 0.5371], ["O", 0.1795, 0.9921, 0.6169], ["Al", 0.2818, 0.2532, 0.84], ["N", 0.9552, 0.3841, 0.9799], ["Al", 0.0595, 0.6653, 0.7491], ["N", 0.4276, 0.3563, 0.4516], ["O", 0.3537, 0.8944, 0.7725], ["O", 0.6267, 0.4658, 0.6698], ["Al", 0.9941, 0.4015, 0.7236]]}, "structure_after_r2scan": {"lattice_angstrom": [[11.106, 0.0, 0.0], [0.0, 11.106, 0.0], [0.0, 0.0, 32.221]], "sites_fractional": [["Si", 0.9807, 0.9764, 0.4323], ["Ge", 0.2998, 0.2597, 0.4339], ["Si", 0.9715, 0.4735, 0.4355], ["Ge", 0.2355, 0.7797, 0.432], ["Si", 0.4772, 0.9718, 0.4303], ["Ge", 0.7495, 0.2623, 0.4408], ["Si", 0.4783, 0.481, 0.4283], ["Ge", 0.7921, 0.7697, 0.4373], ["Si", 0.1235, 0.3652, 0.3955], ["Ge", 0.3931, 0.1234, 0.3846], ["Si", 0.1114, 0.8838, 0.383], ["Ge", 0.3629, 0.6192, 0.3881], ["Si", 0.624, 0.3822, 0.3866], ["Ge", 0.866, 0.1252, 0.3924], ["Si", 0.6246, 0.8627, 0.3917], ["Ge", 0.8859, 0.6242, 0.3885], ["Si", 0.0021, 0.2434, 0.3487], ["Ge", 0.2498, 0.0047, 0.3442], ["Si", 0.0017, 0.747, 0.3435], ["Ge", 0.2338, 0.4927, 0.3464], ["Si", 0.5107, 0.2547, 0.3438], ["Ge", 0.7423, 0.9974, 0.3472], ["Si", 0.5011, 0.7449, 0.347], ["Ge", 0.7499, 0.5045, 0.3453], ["Si", 0.1223, 0.125, 0.3016], ["Ge", 0.3778, 0.375, 0.3016], ["Si", 0.1223, 0.625, 0.3016], ["Ge", 0.3778, 0.875, 0.3016], ["Si", 0.6223, 0.125, 0.3016], ["Ge", 0.8778, 0.375, 0.3016], ["Si", 0.6223, 0.625, 0.3016], ["Ge", 0.8778, 0.875, 0.3016], ["Si", 0.0027, 0.0, 0.2585], ["Ge", 0.2472, 0.25, 0.2585], ["Si", 0.0027, 0.5, 0.2585], ["Ge", 0.2472, 0.75, 0.2585], ["Si", 0.5027, 0.0, 0.2585], ["Ge", 0.7472, 0.25, 0.2585], ["Si", 0.5027, 0.5, 0.2585], ["Ge", 0.7472, 0.75, 0.2585], ["Si", 0.1223, 0.375, 0.2154], ["Ge", 0.3778, 0.125, 0.2154], ["Si", 0.1223, 0.875, 0.2154], ["Ge", 0.3778, 0.625, 0.2154], ["Si", 0.6223, 0.375, 0.2154], ["Ge", 0.8778, 0.125, 0.2154], ["Si", 0.6223, 0.875, 0.2154], ["Ge", 0.8778, 0.625, 0.2154], ["Si", 0.0027, 0.25, 0.1723], ["Ge", 0.2472, 0.0, 0.1723], ["Si", 0.0027, 0.75, 0.1723], ["Ge", 0.2472, 0.5, 0.1723], ["Si", 0.5027, 0.25, 0.1723], ["Ge", 0.7472, 0.0, 0.1723], ["Si", 0.5027, 0.75, 0.1723], ["Ge", 0.7472, 0.5, 0.1723], ["Si", 0.1223, 0.125, 0.1293], ["Ge", 0.3778, 0.375, 0.1293], ["Si", 0.1223, 0.625, 0.1293], ["Ge", 0.3778, 0.875, 0.1293], ["Si", 0.6223, 0.125, 0.1293], ["Ge", 0.8778, 0.375, 0.1293], ["Si", 0.6223, 0.625, 0.1293], ["Ge", 0.8778, 0.875, 0.1293], ["Si", 0.0056, 0.9998, 0.0841], ["Ge", 0.2502, 0.2442, 0.0901], ["Si", 0.0, 0.5053, 0.0886], ["Ge", 0.2515, 0.7531, 0.0811], ["Si", 0.4984, 0.0072, 0.0857], ["Ge", 0.7399, 0.2496, 0.0847], ["Si", 0.5073, 0.5044, 0.0829], ["Ge", 0.7421, 0.7501, 0.0868], ["Si", 0.1373, 0.3843, 0.0539], ["Ge", 0.3719, 0.1331, 0.0425], ["Si", 0.1254, 0.8826, 0.0361], ["Ge", 0.3936, 0.6344, 0.0364], ["Si", 0.6237, 0.374, 0.0378], ["Ge", 0.8818, 0.1334, 0.0428], ["Si", 0.6183, 0.8796, 0.0449], ["Ge", 0.8751, 0.6253, 0.045], ["Si", 0.0151, 0.2722, 0.0087], ["Ge", 0.218, 0.0551, 0.99], ["Si", 0.9827, 0.7541, 0.9996], ["Ge", 0.2568, 0.4897, 0.0035], ["Si", 0.462, 0.2799, 0.9966], ["Ge", 0.778, 0.9686, 0.0035], ["Si", 0.5238, 0.7711, 0.9905], ["Ge", 0.8013, 0.4652, 0.9975], ["Al", 0.7125, 0.4351, 0.5592], ["O", 0.1996, 0.8744, 0.6972], ["Al", 0.016, 0.0412, 0.6025], ["N", 0.8145, 0.6845, 0.8166], ["N", 0.5285, 0.0484, 0.8937], ["Al", 0.7105, 0.8102, 0.8073], ["Nd", 0.795, 0.2095, 0.6445], ["N", 0.7981, 0.7935, 0.5886], ["N", 0.9827, 0.9745, 0.5457], ["Al", 0.7075, 0.6664, 0.5742], ["Al", 0.8054, 0.8798, 0.6392], ["Al", 0.2948, 0.7938, 0.7356], ["Al", 0.6279, 0.1146, 0.9351], ["O", 0.6841, 0.4235, 0.8732], ["Al", 0.9236, 0.6979, 0.8585], ["O", 0.3599, 0.1362, 0.583], ["N", 0.721, 0.6266, 0.7326], ["N", 0.5574, 0.742, 0.8002], ["Nd", 0.3825, 0.1111, 0.7583], ["O", 0.0703, 0.0514, 0.4663], ["Al", 0.9998, 0.1147, 0.5142], ["O", 0.1804, 0.7351, 0.7697], ["O", 0.3418, 0.3239, 0.531], ["N", 0.0977, 0.1706, 0.9828], ["O", 0.5368, 0.004, 0.4734], ["O", 0.8586, 0.3849, 0.4406], ["Al", 0.2611, 0.9776, 0.6608], ["O", 0.8003, 0.561, 0.5414], ["O", 0.7354, 0.8909, 0.7585], ["Al", 0.5185, 0.5191, 0.6262], ["Al", 0.77, 0.2693, 0.7537], ["Al", 0.7633, 0.529, 0.6853], ["O", 0.6541, 0.5314, 0.5971], ["Al", 0.5547, 0.6612, 0.7507], ["Nd", 0.1863, 0.9211, 0.8239], ["O", 0.8317, 0.3745, 0.71], ["Al", 0.0341, 0.565, 0.658], ["O", 0.4786, 0.9187, 0.5578], ["O", 0.7085, 0.1961, 0.8414], ["Al", 0.885, 0.9266, 0.8656], ["Al", 0.472, 0.076, 0.6633], ["O", 0.8646, 0.1893, 0.5055], ["Al", 0.0689, 0.5046, 0.9593], ["O", 0.0078, 0.5374, 0.4779], ["O", 0.7602, 0.4874, 0.9459], ["Nd", 0.1026, 0.1699, 0.9084], ["O", 0.5723, 0.6898, 0.5425], ["N", 0.262, 0.046, 0.9365], ["Al", 0.5122, 0.8125, 0.6648], ["O", 0.4152, 0.3161, 0.7215], ["Al", 0.3731, 0.1152, 0.902], ["Al", 0.0574, 0.8028, 0.6865], ["Al", 0.1875, 0.6783, 0.5736], ["O", 0.3858, 0.5327, 0.9014], ["Al", 0.4798, 0.4451, 0.6994], ["N", 0.0284, 0.7036, 0.5477], ["O", 0.5331, 0.0422, 0.7121], ["O", 0.6125, 0.2788, 0.771], ["O", 0.9668, 0.5367, 0.7566], ["Al", 0.229, 0.9927, 0.48], ["O", 0.385, 0.4848, 0.6591], ["O", 0.5073, 0.6972, 0.6232], ["O", 0.0927, 0.2998, 0.7407], ["Nd", 0.24, 0.3205, 0.6755], ["O", 0.6007, 0.7915, 0.8938], ["O", 0.164, 0.8352, 0.4813], ["Al", 0.8257, 0.946, 0.5652], ["Al", 0.717, 0.8123, 0.9304], ["Al", 0.9471, 0.7108, 0.6051], ["O", 0.0597, 0.4221, 0.6756], ["Al", 0.4888, 0.3273, 0.5061], ["Al", 0.6824, 0.9985, 0.7208], ["O", 0.5656, 0.1705, 0.6332], ["O", 0.7416, 0.9434, 0.8409], ["O", 0.0044, 0.8384, 0.8452], ["O", 0.3327, 0.2758, 0.893], ["O", 0.3392, 0.9147, 0.4434], ["Al", 0.0186, 0.8348, 0.5119], ["N", 0.4119, 0.9329, 0.6416], ["O", 0.3151, 0.1173, 0.6822], ["O", 0.2996, 0.5703, 0.564], ["O", 0.6519, 0.7248, 0.9715], ["Al", 0.0702, 0.3092, 0.5806], ["O", 0.2096, 0.3485, 0.6041], ["O", 0.75, 0.2907, 0.5753], ["Al", 0.9638, 0.5548, 0.5305], ["O", 0.5109, 0.1831, 0.9633], ["N", 0.8457, 0.0261, 0.6167], ["Nd", 0.5493, 0.5873, 0.8685], ["N", 0.6907, 0.8627, 0.6798], ["O", 0.5271, 0.4418, 0.8194], ["Al", 0.4547, 0.7615, 0.5733], ["Al", 0.785, 0.7785, 0.722], ["Al", 0.6602, 0.3544, 0.8242], ["O", 0.4694, 0.3848, 0.5942], ["O", 0.7068, 0.9741, 0.9517], ["N", 0.8747, 0.5982, 0.6491], ["O", 0.1624, 0.0877, 0.782], ["O", 0.4813, 0.5205, 0.7465], ["N", 0.1145, 0.2971, 0.8374], ["Al", 0.3123, 0.412, 0.9214], ["Al", 0.3272, 0.9649, 0.5814], ["N", 0.3559, 0.3737, 0.9767], ["Al", 0.473, 0.8826, 0.9027], ["Al", 0.3204, 0.4209, 0.5745], ["O", 0.526, 0.0149, 0.8051], ["Al", 0.0707, 0.2178, 0.7868], ["O", 0.8791, 0.8515, 0.9839], ["Al", 0.495, 0.224, 0.5873], ["O", 0.7382, 0.2216, 0.9318], ["Al", 0.4599, 0.8686, 0.8103], ["O", 0.3791, 0.8573, 0.8581], ["O", 0.4459, 0.7487, 0.7134], ["O", 0.9679, 0.8378, 0.6442], ["Al", 0.6184, 0.6014, 0.4984], ["Al", 0.7306, 0.1828, 0.5343], ["O", 0.2828, 0.152, 0.476], ["Al", 0.8701, 0.2016, 0.845], ["O", 0.1046, 0.653, 0.698], ["O", 0.6066, 0.4414, 0.5159], ["N", 0.9127, 0.8651, 0.461], ["O", 0.2962, 0.7984, 0.576], ["O", 0.7633, 0.1381, 0.7167], ["O", 0.4452, 0.8424, 0.9563], ["O", 0.9051, 0.2082, 0.7904], ["O", 0.112, 0.2078, 0.5383], ["O", 0.3652, 0.2778, 0.7993], ["O", 0.0016, 0.567, 0.8681], ["Al", 0.5553, 0.0227, 0.5265], ["O", 0.5171, 0.589, 0.4584], ["O", 0.2733, 0.0957, 0.8564], ["Al", 0.474, 0.3721, 0.7745], ["O", 0.137, 0.4155, 0.9171], ["O", 0.9398, 0.0748, 0.8706], ["O", 0.9097, 0.3231, 0.8813], ["O", 0.0031, 0.2017, 0.6139], ["O", 0.0017, 0.4348, 0.5616], ["O", 0.7816, 0.4096, 0.7917], ["O", 0.9488, 0.7893, 0.7284], ["O", 0.849, 0.8, 0.8994], ["O", 0.1018, 0.6495, 0.6189], ["O", 0.026, 0.6583, 0.9647], ["Al", 0.7727, 0.3624, 0.9119], ["Al", 0.272, 0.1756, 0.5352], ["Al", 0.8124, 0.5616, 0.7796], ["N", 0.5583, 0.1937, 0.533], ["Al", 0.0412, 0.4177, 0.8682], ["Al", 0.6237, 0.0581, 0.8447], ["O", 0.2572, 0.0105, 0.5323], ["O", 0.7346, 0.6888, 0.4784], ["O", 0.7118, 0.02, 0.5382], ["O", 0.168, 0.996, 0.6173], ["Al", 0.2724, 0.2521, 0.8408], ["N", 0.9535, 0.3946, 0.9835], ["Al", 0.0487, 0.671, 0.7497], ["N", 0.4216, 0.3577, 0.4529], ["O", 0.3441, 0.8994, 0.7728], ["O", 0.6148, 0.4704, 0.6714], ["Al", 0.9875, 0.404, 0.724]]}, "definitions": "The barrier for holes is the channel's valence edge less the insulator's, and that for electrons is the insulator's conduction edge less the channel's. By our own rule, the glass's valence edge passes over one filled level for every 20 anions, which in oxides usually puts it 0.2 to 0.7 eV under the highest, and with nitrogen can put it further. Its conduction edge passes over up to as many empty levels that are spread over fewer than ten atoms.", "run_times": ["r²SCAN and HSE06 on the channel's crystal in our DFT code (8 atoms): 40 s on 16 vCPUs (AMD EPYC).", "melt, quench and vibrations of the glass with PET-MAD, 6 runs (123 atoms): 3,201 to 4,872 s each on 4 vCPUs (AMD EPYC).", "r²SCAN relaxation of the glass in our DFT code, 6 runs (123 atoms): 141 to 257 s each on 16 vCPUs (AMD EPYC, Intel Xeon).", "levels of the glass in our DFT code, once with HSE06 and twice with dielectric-dependent PBE0, 6 runs (123 atoms): 137 to 252 s each on 16 vCPUs (AMD EPYC, Intel Xeon).", "melt and quench of the insulator on the channel with PET-MAD, 10 runs (247 atoms): 1,049 to 2,420 s each on 16 vCPUs (AMD EPYC).", "r²SCAN relaxation of the stack in our DFT code, 10 runs (247 atoms): 175 to 553 s each on 16 vCPUs (AMD EPYC, Intel Xeon)."]}